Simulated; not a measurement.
{"material": "amorphous Ge₇₂La₅Te₂₃ oxide", "nominal_atomic_percent": {"Ge": 24.2, "La": 1.68, "O": 66.39, "Te": 7.73}, "how_its_cells_were_made": "The learned potential PET-MAD-S 1.6 cooled 6 melts of about 100 atoms (starting temperature 3100 to 3600 K) at 67 to 78 K/ps, with its pressure corrected to DFT's, to 45% of their starting temperature, and then to 300 K in a few ps. VASP, in r²SCAN+rVV10 without spin, then relaxed each glass's atoms and volume at 0 K. Springs kept the hot anions from pairing. So fast a quench leaves more disorder than a real glass has, and the composition may really crystallise or unmix.", "cell": "Number 5 of 6. One cell's values scatter about the glass's.", "atoms_in_the_cell": {"Ge": 24, "La": 2, "O": 67, "Te": 8}, "structure": {"method": "A learned potential's quench, last relaxed in r²SCAN+rVV10 by our DFT code.", "cubic_cell_side_angstrom": 11.246, "positions_angstrom": {"Ge": [[7.4, 2.01, 4.45], [4.98, 4.02, 5.01], [2.69, 3.39, 7.11], [2.95, 9.3, 3.51], [8.01, 5.64, 9.29], [0.38, 2.29, 9.85], [6.99, 8.65, 0.61], [10.75, 10.5, 9.75], [4.65, 10.95, 6.98], [4.67, 7.17, 2.05], [9.27, 10.58, 1.39], [1.77, 9.74, 6.39], [1.25, 5.44, 8.79], [5.28, 4.88, 10.02], [5.8, 8.27, 4.6], [9.27, 7.31, 2.25], [6.9, 6.05, 6.27], [5.44, 10.98, 3.9], [0.62, 0.09, 3.03], [9.67, 6.77, 5.24], [4.68, 3.94, 1.69], [1.99, 2.7, 1.37], [0.07, 8.12, 7.69], [8.64, 2.61, 9.62]], "La": [[3.76, 8.25, 9.02], [0.82, 7.92, 0.4]], "O": [[4.51, 3.72, 11.1], [5.35, 1.06, 7.88], [6.6, 9.68, 3.93], [8.85, 7.2, 9.49], [6.53, 3.25, 5.26], [6.94, 5.21, 10.6], [1.73, 2.05, 10.95], [1.24, 2.6, 6.56], [6.92, 6.14, 8.02], [10.14, 11.11, 2.84], [9.82, 7.88, 6.63], [0.81, 0.72, 4.69], [3.07, 7.79, 2.53], [10.76, 6.45, 1.74], [8.33, 1.46, 8.32], [10.8, 3.99, 2.71], [6.37, 1.12, 3.26], [9.57, 10.97, 10.96], [3.86, 3.05, 5.9], [7.96, 0.77, 5.54], [3.66, 2.43, 1.82], [2.88, 10.98, 6.86], [4.03, 10.65, 2.93], [0.15, 9.89, 7.01], [5.77, 7.01, 3.4], [7.17, 2.31, 10.53], [9.24, 7.87, 3.93], [5.31, 8.44, 0.99], [2.53, 5.04, 7.61], [9.94, 8.86, 1.4], [0.92, 1.62, 2.21], [0.0, 6.34, 7.98], [1.93, 8.2, 7.33], [2.94, 2.34, 8.52], [0.86, 10.55, 11.04], [11.24, 0.8, 8.9], [6.83, 8.95, 10.1], [8.72, 2.88, 3.7], [0.03, 8.79, 9.41], [9.17, 10.01, 8.67], [8.87, 4.19, 8.88], [0.58, 3.82, 9.06], [5.23, 9.47, 7.61], [4.6, 5.69, 1.19], [1.68, 3.88, 4.23], [4.49, 4.41, 3.42], [6.81, 7.77, 5.9], [7.87, 7.26, 1.14], [9.99, 2.4, 6.43], [1.73, 4.41, 1.46], [4.61, 6.34, 9.52], [4.16, 8.84, 4.88], [6.4, 3.25, 1.76], [10.06, 2.5, 10.65], [5.3, 5.52, 5.87], [7.51, 10.15, 1.35], [3.46, 10.95, 9.59], [1.64, 9.35, 4.7], [1.61, 10.04, 2.35], [8.46, 5.55, 5.72], [1.77, 6.47, 10.07], [5.34, 3.64, 8.69], [11.07, 5.8, 4.81], [8.45, 1.27, 1.5], [2.91, 8.92, 11.18], [5.13, 0.4, 5.45], [8.52, 5.6, 2.93]], "Te": [[0.92, 5.32, 3.14], [0.27, 2.63, 4.95], [4.6, 1.96, 9.35], [8.98, 3.99, 2.16], [7.9, 8.64, 8.53], [9.35, 0.74, 6.89], [2.74, 10.79, 0.06], [6.69, 1.48, 1.0]]}}, "density": {"method": "The volume that VASP's r²SCAN+rVV10 gave after the learned potential's quench.", "known_error": "It was 4% from the measured density (root mean square) in 45 oxide glasses and dense films.", "g_per_cm3": 4.8}, "thermal_conductivity": {"method": "Calculated by the harmonic theory of Allen and Feldman, in r²SCAN+rVV10 without spin, by our plane-wave PAW DFT code. That relaxed the cell's atoms again at its volume, to 0.003 eV/Å, and found its force constants by perturbation theory, at 500 eV and Γ. They were interpolated to 4×4×4 wavevectors, with the long-ranged forces of the Born charges. A mode's diffusivity sums its couplings to the others by the heat flux, and we gave that sum's delta function a Gaussian's standard deviation of 1.1 meV, which is four spacings of the lower half of the modes. The modes have Bose–Einstein statistics, and the structure is frozen at every temperature. Anharmonicity, the long free paths of sound waves, any electrons' heat and a film's interfaces are left out.", "known_error": "It usually reads low, and it failed its check on films. For about 55 bulk oxide glasses at room temperature, it gave a median 0.8 of the measured value, and 0.65 to 1.1 for eight in ten. About a quarter of those were measured as diffusivities, which we multiplied by our own heat capacities. For 19 oxide and nitride films the median was 0.8 too, but that range was 0.5 to 1.6, and it predicted the changes between one laboratory's films no better than assuming none. In–Zn and In–Ga–Zn oxides read 0.45 to 0.75, and no oxide of Hf or Zr could be checked. Other temperatures are nearly unchecked, and the cold values can be much lower still, as Si₃N₄'s was at 100 K.", "at_300_k_w_per_m_k": 0.591, "along_x_y_and_z_at_300_k_w_per_m_k": [0.546, 0.621, 0.608], "by_temperature_w_per_m_k": {"100 K": 0.355, "150 K": 0.454, "200 K": 0.517, "250 K": 0.56, "300 K": 0.591, "400 K": 0.632, "500 K": 0.655, "600 K": 0.669}}, "dielectric_response": {"method": "Perturbation theory in r²SCAN+rVV10 by our DFT code, on a shifted 2×2×2 mesh, with the ions' part from the harmonic modes at Γ. One soft mode can dominate that part in a cell.", "known_error": "These weren't themselves checked against measurements. In 356 oxide cells both constants were a median 2% above those of a method in VASP, whose static constant erred by about 25% against measured oxides. That one was 1.6 to 1.8 times too high for five of nine films with much La or Zr, and only 0.4 to 0.6 of the four highest measured constants, those of Nb₂O₅, SrTa₂O₆, LaLuO₃ and a bismuth borate.", "electronic_dielectric_constant": 3.47, "static_dielectric_constant": 10.6, "mean_born_charges_e": {"Ge": 3.58, "La": 4.16, "O": -1.89, "Te": 4.02}}, "run_times": ["r²SCAN+rVV10 relaxation, perturbation theory with a field and Allen–Feldman sums in our DFT code (101 atoms): 751 s on 16 vCPUs (AMD EPYC)."]}